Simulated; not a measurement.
{"material": "amorphous SiO₂/largely crystalline HfO₂ with an oxide layer of 75% Zr and 25% Pb", "family": "dipole layers between amorphous silica and largely crystalline hafnia", "design": {"dopant": "Zr", "codopant": "Pb", "share": 25}, "added_cations_1e14_per_cm2": {"Pb": 1.81, "Zr": 5.44}, "method": "Learned potentials made this structure. NEP89 quenched the two films, and PET-MAD relaxed them, and then, with every mass set to 25 u, melted the middle of the stack at 5000 K, held it at 3200 K for 4.5 ps, cooled it to 1400 K in 9 ps and then to 100 K, and relaxed it. r²SCAN at 500 eV (PAW, Γ point, dipole correction) then relaxed it for up to 12 steps, towards 0.12 eV/Å. Atoms tagged 0 stayed where the potentials put them, and those tagged 2 moved as one body. The undoped stacks' and crystalline oxides' values were calculated beforehand in the DFT code, with the same PAW files. A threshold shift is the vacuum step of a blank, which is the same stack with a layer of HfO₂, less this stack's.", "check_against_measurements": "This method missed its check: for six elements, differences between mean shifts were 0.32 V off, where 0.25 was allowed and predicting no change gives 0.44. That supports a large change's direction, and not its size. The other quantities are unchecked. No measured shift was compared for Pb. No measured shift was compared for Zr.", "limits": "There is no silicon channel, gate metal or fixed charge, and the layer was put at the interface by hand. The potentials have no explicit long-range electrostatics. PET-MAD's energies favour large dipoles more than r²SCAN's do, so it probably exaggerates differences between layers. The slab's free faces can set its gap. The melt's height is fixed by an assumed volume for each oxide, which the added thickness mostly repeats.", "note": "This is one small glass. Its step scatters from glass to glass by 0.6 to 1.2 V, depending on the layer, so only the mean of many is a prediction. A state's shares are as the DFT code divides it among the atoms, and another division would give other shares.", "zero_of_the_shifts": "The blank only adds HfO₂ to HfO₂, which should shift nothing, yet its vacuum step lies 0.26 ± 0.05 V from that of the stack with no layer, for an unknown cause. So the zero of these shifts is unsure by about that much, and those from the blank were mostly more negative than the measured ones. This layer's mean shift is negative from the blank and positive from the stack with no layer, so the calculation doesn't show which way it moves a threshold.", "threshold_shift_of_all_cells_V": {"mean": -0.246, "standard_error": 0.059, "cells": 128, "mean_from_the_stack_with_no_layer": 0.019}, "r2SCAN": {"vacuum_step_hafnia_less_silica_eV": -1.583, "slab_gap_eV": 3.813, "highest_filled_state_shares": {"O": 0.82, "Si": 0.03, "Hf": 0.0, "Zr": 0.0, "Pb": 0.14}, "lowest_empty_state_shares": {"O": 0.32, "Si": 0.01, "Hf": 0.07, "Zr": 0.6, "Pb": 0.0}, "threshold_shift_V": 0.787, "largest_force_left_eV_per_angstrom": 0.614, "dopants": {"Pb": {"effective_coordination_number": 4.32, "oxygen_bond_angstrom": 2.444, "share_of_its_oxygens_on_Si": 0.45, "share_of_its_oxygens_on_Hf": 0.45}, "Zr": {"effective_coordination_number": 5.14, "oxygen_bond_angstrom": 2.072, "share_of_its_oxygens_on_Si": 0.36, "share_of_its_oxygens_on_Hf": 0.56}}, "Si_O_Si_bridges": 43, "oxygens_on_one_Si": 10, "O_O_bonds": 0}, "structure_from_the_learned_potentials": {"cell_angstrom": [10.5, 10.5, 29.0], "elements": "O Si O O Si O O O Si O O O Si Si O O Si O O Si Si Si O O O O O O O Si Si O O Si O Si Si O Si O O O O O O O Si O O Si O Si O Si O Si O O O Si O O O Si O O Si Si O O O O O O Hf O O Hf O Hf O Hf O O Hf O O O O O O Hf O O Hf Hf O O Hf O Hf O O O O O O Hf Hf Hf O Hf O Hf Hf O Hf O O O O Hf O O O Hf Hf O O Hf O O O Hf O O Hf O O O Hf O O O Zr O O Zr O Zr O O O O Zr O O O Zr Pb O O O Pb O Zr", "tags": "1110100111100111100000000110110111001101000010001111101001101001000010112221222212112121221121211111221121111122211211221122122112221211122212211111111111111111111111", "positions_angstrom": [[9.456, 6.765, 11.98], [8.056, 7.612, 12.046], [6.021, 6.21, 8.987], [5.727, 4.44, 7.243], [1.108, 9.07, 14.367], [9.86, 3.636, 5.844], [4.069, 10.345, 7.582], [6.645, 6.758, 11.978], [0.067, 0.132, 11.213], [6.823, 3.777, 9.551], [5.681, 9.223, 11.86], [3.89, 1.062, 5.24], [5.192, 7.603, 6.028], [5.336, 10.406, 12.853], [0.92, 4.542, 9.729], [3.164, 5.859, 9.059], [1.533, 5.927, 9.258], [2.062, 2.992, 5.592], [9.553, 6.292, 6.002], [6.739, 4.906, 8.401], [4.602, 10.347, 6.037], [10.162, 10.208, 6.47], [0.714, 2.523, 7.78], [4.682, 3.587, 5.156], [3.867, 2.398, 7.498], [8.042, 8.458, 13.438], [1.642, 0.054, 11.609], [0.279, 1.008, 5.672], [8.68, 2.03, 8.841], [8.729, 8.831, 9.302], [3.622, 2.554, 5.879], [1.203, 6.999, 10.536], [2.378, 2.636, 11.877], [5.3, 7.65, 11.701], [6.201, 0.14, 6.205], [4.479, 6.776, 8.871], [0.574, 7.07, 12.047], [0.243, 1.545, 10.32], [4.22, 1.172, 8.524], [3.267, 1.086, 9.806], [7.399, 4.626, 5.268], [4.439, 8.884, 5.33], [8.222, 4.952, 7.715], [5.248, 6.187, 5.233], [5.828, 1.42, 9.021], [1.017, 6.368, 7.709], [5.783, 4.693, 5.651], [9.318, 7.638, 8.337], [1.222, 5.924, 13.046], [8.066, 1.426, 12.593], [3.871, 5.858, 15.606], [2.832, 1.2, 11.39], [9.982, 9.528, 10.178], [8.778, 4.847, 6.168], [4.168, 0.817, 12.267], [7.301, 9.563, 6.707], [8.658, 9.953, 5.929], [7.467, 1.798, 11.133], [0.787, 8.481, 12.845], [10.303, 7.266, 7.093], [6.724, 0.68, 13.31], [10.142, 0.188, 8.024], [4.367, 7.405, 7.398], [7.201, 2.193, 9.571], [7.586, 9.566, 8.31], [0.325, 8.695, 6.439], [10.347, 1.604, 8.791], [0.586, 2.57, 6.164], [8.516, 2.552, 13.62], [6.732, 8.081, 6.305], [7.894, 8.336, 10.586], [4.51, 7.612, 10.293], [8.772, 9.384, 21.83], [5.273, 6.661, 22.029], [1.773, 8.136, 23.415], [10.35, 8.005, 19.532], [3.514, 1.74, 23.839], [0.019, 0.299, 22.309], [5.266, 4.132, 21.832], [0.019, 5.548, 22.316], [10.44, 1.57, 16.327], [5.275, 8.135, 23.419], [3.544, 8.007, 20.039], [8.716, 2.641, 18.045], [7.02, 0.297, 22.316], [1.858, 5.207, 18.206], [7.018, 1.737, 23.844], [1.79, 2.486, 18.012], [0.023, 9.431, 23.782], [1.77, 6.661, 22.027], [5.721, 2.503, 17.309], [8.702, 4.074, 19.636], [1.769, 1.412, 22.023], [5.289, 0.076, 18.213], [8.767, 2.884, 23.42], [1.718, 9.11, 19.68], [3.497, 10.483, 20.134], [8.73, 5.573, 18.243], [7.127, 1.232, 18.367], [4.855, 9.905, 14.372], [1.767, 2.883, 23.416], [7.026, 9.431, 23.792], [5.331, 2.91, 14.766], [6.89, 5.24, 16.228], [3.522, 6.991, 23.839], [7.138, 8.034, 19.393], [2.294, 8.019, 14.956], [5.351, 3.967, 19.791], [10.49, 1.357, 18.426], [3.48, 6.549, 18.638], [0.019, 1.736, 23.84], [3.52, 5.548, 22.314], [8.772, 6.662, 22.028], [5.244, 4.307, 16.196], [1.769, 3.853, 19.678], [8.769, 1.414, 22.027], [0.148, 6.43, 18.187], [1.876, 7.709, 18.137], [3.525, 9.433, 23.79], [0.024, 6.989, 23.843], [6.92, 2.704, 19.774], [8.757, 9.201, 19.756], [5.278, 9.382, 21.834], [5.27, 1.41, 22.03], [6.968, 5.219, 20.195], [8.774, 8.135, 23.417], [7.02, 5.547, 22.317], [0.065, 5.286, 20.064], [4.393, 7.328, 13.036], [3.52, 0.298, 22.313], [7.01, 4.179, 23.793], [1.776, 9.382, 21.829], [10.491, 2.796, 19.855], [5.267, 2.885, 23.418], [7.003, 0.013, 20.152], [0.058, 0.016, 20.19], [5.311, 9.092, 19.644], [8.761, 4.134, 21.835], [7.024, 6.987, 23.844], [1.767, 4.132, 21.833], [7.033, 6.86, 17.537], [0.012, 4.179, 23.79], [3.516, 4.182, 23.79], [1.723, 3.641, 14.978], [1.785, 5.661, 14.984], [5.084, 7.667, 18.026], [10.192, 9.089, 15.162], [8.208, 9.056, 15.376], [8.59, 7.947, 17.034], [5.487, 1.16, 15.581], [9.41, 0.466, 12.327], [4.9, 5.008, 18.103], [3.511, 5.27, 20.238], [3.555, 1.174, 16.335], [3.435, 1.174, 18.453], [3.663, 2.747, 19.726], [0.331, 6.041, 16.167], [1.673, 0.096, 14.421], [4.441, 7.827, 14.902], [9.064, 3.434, 15.614], [8.834, 0.056, 18.292], [7.264, 0.352, 16.156], [1.709, 0.003, 18.216], [0.502, 3.732, 11.712], [6.332, 7.881, 15.718], [1.736, 1.725, 15.576]]}, "structure_after_r2SCAN": {"cell_angstrom": [10.5, 10.5, 29.0], "elements": "O Si O O Si O O O Si O O O Si Si O O Si O O Si Si Si O O O O O O O Si Si O O Si O Si Si O Si O O O O O O O Si O O Si O Si O Si O Si O O O Si O O O Si O O Si Si O O O O O O Hf O O Hf O Hf O Hf O O Hf O O O O O O Hf O O Hf Hf O O Hf O Hf O O O O O O Hf Hf Hf O Hf O Hf Hf O Hf O O O O Hf O O O Hf Hf O O Hf O O O Hf O O Hf O O O Hf O O O Zr O O Zr O Zr O O O O Zr O O O Zr Pb O O O Pb O Zr", "tags": "1110100111100111100000000110110111001101000010001111101001101001000010112221222212112121221121211111221121111122211211221122122112221211122212211111111111111111111111", "positions_angstrom": [[9.513, 6.528, 11.795], [8.134, 7.405, 11.935], [6.036, 6.223, 8.969], [5.727, 4.44, 7.243], [1.192, 8.897, 14.129], [9.86, 3.636, 5.844], [4.069, 10.345, 7.582], [6.761, 6.493, 11.916], [0.018, 0.061, 11.14], [6.822, 3.745, 9.527], [5.838, 8.912, 11.767], [3.89, 1.062, 5.24], [5.192, 7.603, 6.028], [5.392, 10.144, 12.607], [1.036, 4.495, 9.753], [3.203, 5.792, 8.969], [1.584, 5.884, 9.187], [2.062, 2.992, 5.592], [9.553, 6.292, 6.002], [6.739, 4.906, 8.401], [4.602, 10.347, 6.037], [10.162, 10.208, 6.47], [0.714, 2.523, 7.78], [4.682, 3.587, 5.156], [3.867, 2.398, 7.498], [8.233, 8.339, 13.262], [1.612, -0.246, 11.258], [0.279, 1.008, 5.672], [8.698, 2.075, 8.717], [8.664, 8.772, 9.276], [3.622, 2.554, 5.879], [1.208, 7.047, 10.319], [2.161, 2.088, 12.353], [5.382, 7.351, 11.708], [6.201, 0.14, 6.205], [4.479, 6.776, 8.871], [0.602, 6.963, 11.818], [0.205, 1.528, 10.331], [4.22, 1.172, 8.524], [3.212, 1.25, 9.791], [7.399, 4.626, 5.268], [4.439, 8.884, 5.33], [8.222, 4.952, 7.715], [5.248, 6.187, 5.233], [5.825, 1.397, 8.959], [1.017, 6.368, 7.709], [5.783, 4.693, 5.651], [9.318, 7.638, 8.337], [1.392, 5.824, 12.678], [8.052, 1.349, 12.413], [3.822, 5.73, 15.413], [2.761, 0.927, 11.351], [9.828, 9.528, 10.148], [8.778, 4.847, 6.168], [4.171, 0.452, 12.001], [7.301, 9.563, 6.707], [8.658, 9.953, 5.929], [7.551, 1.603, 10.918], [0.702, 8.327, 12.668], [10.303, 7.266, 7.093], [6.674, 0.58, 13.02], [10.142, 0.188, 8.024], [4.367, 7.405, 7.398], [7.218, 2.167, 9.446], [7.586, 9.566, 8.31], [0.325, 8.695, 6.439], [10.347, 1.604, 8.791], [0.586, 2.57, 6.164], [8.306, 2.584, 13.343], [6.732, 8.081, 6.305], [7.88, 8.122, 10.496], [4.468, 7.437, 10.368], [8.765, 9.084, 20.97], [5.266, 6.362, 21.169], [1.766, 7.836, 22.555], [10.402, 7.708, 19.011], [3.507, 1.44, 22.978], [0.012, -0.001, 21.448], [5.259, 3.832, 20.972], [0.012, 5.248, 21.456], [10.552, 1.446, 15.468], [5.268, 7.835, 22.559], [3.538, 7.733, 19.204], [8.732, 2.328, 17.253], [7.013, -0.002, 21.456], [1.814, 4.98, 17.276], [7.011, 1.437, 22.984], [1.766, 2.275, 17.233], [0.016, 9.131, 22.922], [1.763, 6.361, 21.167], [5.768, 2.52, 16.664], [8.737, 3.707, 18.86], [1.762, 1.112, 21.163], [5.256, -0.016, 17.367], [8.76, 2.584, 22.56], [1.69, 8.856, 18.872], [3.491, 10.236, 19.299], [8.709, 5.169, 17.436], [7.173, 0.97, 17.599], [4.924, 9.719, 14.135], [1.76, 2.584, 22.556], [7.019, 9.131, 22.932], [5.249, 2.884, 14.078], [6.967, 5.1, 15.383], [3.515, 6.692, 22.978], [6.908, 7.749, 18.667], [2.392, 7.884, 14.671], [5.411, 3.705, 18.927], [10.524, 1.087, 17.525], [3.431, 6.297, 17.76], [0.012, 1.437, 22.98], [3.513, 5.248, 21.454], [8.764, 6.362, 21.168], [5.304, 4.237, 15.497], [1.761, 3.632, 18.805], [8.762, 1.115, 21.166], [0.021, 6.287, 17.506], [1.782, 7.459, 17.384], [3.518, 9.134, 22.93], [0.017, 6.689, 22.983], [6.967, 2.434, 19.046], [8.741, 8.838, 18.841], [5.271, 9.082, 20.974], [5.263, 1.111, 21.17], [7.029, 4.953, 19.378], [8.766, 7.835, 22.556], [7.012, 5.247, 21.457], [0.062, 4.996, 19.238], [4.563, 7.036, 13.069], [3.512, -0.002, 21.453], [7.003, 3.88, 22.933], [1.769, 9.083, 20.969], [10.512, 2.498, 19.02], [5.26, 2.586, 22.558], [7.04, -0.277, 19.276], [-0.002, -0.262, 19.304], [5.202, 8.915, 18.796], [8.754, 3.834, 20.975], [7.017, 6.688, 22.984], [1.76, 3.833, 20.973], [7.082, 6.472, 17.006], [0.005, 3.88, 22.929], [3.508, 3.883, 22.93], [1.561, 3.722, 14.462], [1.792, 5.652, 14.691], [4.788, 7.713, 17.024], [10.371, 8.986, 15.058], [8.384, 8.988, 15.188], [8.799, 7.664, 16.921], [5.528, 1.173, 14.969], [9.454, 0.443, 12.331], [5.278, 5.117, 17.448], [3.479, 4.996, 19.337], [3.566, 1.237, 15.562], [3.365, 0.975, 17.615], [3.691, 2.537, 18.852], [0.086, 6.049, 15.478], [1.83, -0.155, 13.902], [4.545, 7.806, 14.897], [9.256, 3.596, 15.088], [8.853, -0.289, 17.361], [7.271, 0.292, 15.583], [1.72, -0.252, 17.385], [0.503, 3.733, 11.719], [6.678, 7.762, 15.432], [1.8, 1.698, 14.605]]}, "run_times": ["melt and quench of 2 cells with the learned potential PET-MAD, 64 runs (166 atoms): 2,293 to 5,320 s each on 4 vCPUs (AMD EPYC, Intel Xeon).", "r²SCAN relaxation, 128 runs (166 atoms): 128 to 1,080 s each on 16 vCPUs (AMD EPYC, Intel Xeon).", "HSE06 single point, 4 runs (166 atoms): 468 to 737 s each on 16 vCPUs (AMD EPYC, Intel Xeon)."]}